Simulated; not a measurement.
{"formula": "BSeS", "space_group": "P-1", "property": "spin–orbit splittings at the band edges", "method": {"name": "r²SCAN with spin–orbit coupling", "program": "dft", "known_error": "In our tests on 11 semiconductors with no atom heavier than tellurium, r²SCAN's split-off energies were typically 5% under the measured ones (in Carrier and Wei, arXiv:cond-mat/0403409), while its gaps are usually too narrow, and its spin splittings have had only one test against measurement (Sakano et al., arXiv:1205.3005)."}, "notes": ["The bands, and so the gap, were made self-consistent with spin–orbit coupling, with no atom moved.", "The crystal has an inversion, which with time reversal keeps every level twofold, so no band's spins are split.", "Coordinates of k are in the reciprocal axes of the conventional cell.", "The remaining notes are on the crystal's structure and ground state.", "The gap in r²SCAN+rVV10 is typically 20 to 30% too narrow, by our tests."], "values": {"r²SCAN_gap_without_the_coupling_eV": 1.97, "r²SCAN_gap_with_the_coupling_eV": 1.97, "valence_top_at": "zone-boundary point k = (0, 0.5, −0.5)", "conduction_bottom_at": "near k = (0.06, 0.42, 0.11)", "valence_spin_splitting_meV": 0, "valence_spin_splitting_coefficient_α_eV_Å": 0, "conduction_spin_splitting_meV": 0, "conduction_spin_splitting_coefficient_α_eV_Å": 0}, "structure": {"cell": {"a": 4.104, "b": 5.675, "c": 6.256, "alpha": 87.86, "beta": 78.85, "gamma": 71.41}, "sites": [["B", "2i", 0.1336, 0.0655, 0.3499], ["Se", "2i", 0.3621, 0.1929, 0.097], ["S", "2i", 0.1312, 0.7486, 0.4068]], "relaxed_in": "r²SCAN+rVV10", "starting_structure": "a calculated one from the Alexandria database"}, "ground_state": {"method": "r²SCAN+rVV10", "program": "dft", "energy_above_hull_meV_per_atom": 74, "magnetic_order": "none"}, "notes_on_the_results": {"notes": ["Without the coupling, neither edge is a threefold level that lies clear of the other bands, so no split-off energy is given."]}, "run_times": {"this_property": ["r²SCAN single point, 2 runs (6 atoms): 9 s (84 k-points) and 19 s (315 k-points) on 4 vCPUs (AMD EPYC).", "r²SCAN single point with band energies, 3 runs (6 atoms, 84 k-points): from 9 s (bands at 30 k-points) to 13 s (bands at 236 k-points) on 4 vCPUs (AMD EPYC), summing to 31 s.", "r²SCAN+SOC single point with band energies (6 atoms, 84 k-points, with a search for the band edges over many further k-points): 8 s on 16 vCPUs (AMD EPYC).", "Together these used 6.1 vCPU-minutes."]}}